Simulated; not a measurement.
{"formula": "HfRu3B", "space_group": "Pm-3m", "property": "Mössbauer parameters", "of": {"nucleus": "99Ru"}, "method": {"name": "r²SCAN", "program": "dft", "known_error": "In our tests its isomer shifts missed 11 measured ones by 0.06 mm/s on average, of a range of 1.9."}, "notes": ["The parameters are for atoms at rest. Velocities are for the γ ray of 89.4 keV. The coupling is eQVzz, for the excited level's tabulated quadrupole moment Q of +231 mb (Stone, IAEA, INDC(NDS)-0833, 2021).", "The isomer shift is against Ru metal, from the density at the nucleus by a straight line that is fitted to the measured shifts of 11 sites. Four of those are complex ions, which we calculated in salts of our own choice. We haven't compared this nucleus's calculated couplings with measured ones.", "Spin–orbit coupling is left out, which can move the gradients at and beside Hf. In our tests it moved some heavy elements' by next to nothing, and Bi's in Bi₂Se₃ by over half."], "values": {"sites": {"Ru": {"isomer_shift_mm_per_s": -0.18, "quadrupole_coupling_mm_per_s": -0.7, "Vzz_1e21_V_per_m2": -9.0, "asymmetry": 0, "Vzz_axis": "along ⟨100⟩ (towards a neighbouring B)"}}}, "structure": {"cell": {"a": 4.091}, "sites": [["Hf", "1a", 0, 0, 0], ["Ru", "3c", 0, 0.5, 0.5], ["B", "1b", 0.5, 0.5, 0.5]], "relaxed_in": "r²SCAN", "starting_structure": "a calculated one, made by putting other elements into a structure from the Materials Project or the Crystallography Open Database and relaxing it with the learned potential PET-OMat"}, "ground_state": {"method": "r²SCAN", "program": "dft", "energy_above_hull_meV_per_atom": 19, "magnetic_order": "none"}, "notes_on_the_results": {"notes": ["By Löwdin's projections, Ru's d orbitals hold 7.27 electrons, and dxy + dx²−y² − (dxz + dyz)/2 − dz² is +0.22, with z along the axis of Vzz. These counts move charge from anions to cations, so they compare only between sites with like neighbours, and to about 0.03 electron. A positive imbalance makes Vzz more positive, but uneven p orbitals, which aren't counted, often outweigh it."]}, "run_times": {"this_property": ["r²SCAN single point with electric field gradients, 2 runs (5 atoms): 9 s (2,916 k-points) and 15 s (5,488 k-points) on 4 vCPUs (AMD EPYC).", "r²SCAN single point (5 atoms, 1,372 k-points): 5 s on 4 vCPUs (AMD EPYC).", "Together these used 1.9 vCPU-minutes."]}}